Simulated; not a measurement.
{"formula": "WMo3Fe8", "space_group": "P3m1", "property": "orbital make-up of the electronic states", "method": {"name": "r²SCAN, with Löwdin's projections of the states", "program": "our DFT code", "known_error": "In our tests on 61 crystals, our DFT code and VASP agreed within 0.05 eV on a centre and 1 point on a share nine times in ten, but another choice of orbitals often changes a share by 10 to 60% of itself, and typically moves a centre by 0.1 eV, or by 0.3 for an early metal's d and 0.7 for a metal's p."}, "notes": ["Our DFT code projects the states on free atoms' orbitals, made orthogonal by Löwdin's method, and our own script averages over energy, so counts and shares are approximate.", "A shell's centre is the mean energy of the middle 80% of its filled states, over all its element's atoms, and its marks are the means around their 10% and 90% points. Its count includes its share of the bonds, so a formally empty shell has one too.", "Energies are from the Fermi level, and states are counted down to −12 eV, or −17 for W 5d and Mo 4d. A shell may have gaps between its marks, so its centre is a mean and needn't be a level. Weight in a distant band can pull a mark far out, and the centre too.", "Densities of states are of both spins, and are converged to about 5%, except beside narrow peaks and in dips. Those at the Fermi level are averaged over about 0.1 eV, so beside a steep edge they take in its tail.", "The rest of the states lies in shells that aren't named, such as most elements' outer s, or in no orbital, as between the atoms. Most metals' empty p shells aren't projected on, so their neighbours' counts and shares take in part of that weight.", "These states are calculated without spin–orbit coupling, which would split W 5d.", "The remaining notes are on the crystal's structure and ground state.", "r²SCAN puts the magnetic metals Cr, Fe and Co too low in energy beside many of their compounds, so one that has been made can seem unstable, most of all where that element is among its competing phases.", "r²SCAN can give a metal moments that are too large, or that the real one lacks, and can choose the wrong order."], "values": {"filled_shells": {"W 5d": {"electrons_per_atom": 5.0, "centre_eV": -2.59, "lower_mark_eV": -4.9, "upper_mark_eV": -0.7}, "Mo 4d": {"electrons_per_atom": 5.4, "centre_eV": -2.43, "lower_mark_eV": -4.8, "upper_mark_eV": -0.6}, "Fe 3d": {"electrons_per_atom": 6.7, "centre_eV": -2.81, "lower_mark_eV": -4.8, "upper_mark_eV": -1.0}}, "states_at_the_fermi_level_per_eV_per_atom": 0.69, "mean_states_per_eV_per_atom_in_ranges_from_the_fermi_level": {"−1.5 to 0 eV": 1.11, "−0.3 to 0 eV": 0.59, "0 to 0.3 eV": 0.92, "0 to 1.5 eV": 0.8}, "shares_at_the_fermi_level_percent": {"Fe 3d": 52, "Mo 4d": 30, "W 5d": 9, "the rest": 9}, "states_at_the_fermi_level_per_eV_per_atom_of_its_element": {"W 5d": 0.74, "Mo 4d": 0.82, "Fe 3d": 0.54}}, "structure": {"cell": {"a": 4.799, "c": 7.823}, "sites": [["W", "1a", 0, 0, 0], ["Mo", "1a", 0, 0, 0.3783], ["Mo", "1b", "1/3", "2/3", 0.4999], ["Mo", "1b", "1/3", "2/3", 0.8794], ["Fe", "1c", "2/3", "1/3", 0.4394], ["Fe", "1c", "2/3", "1/3", 0.9394], ["Fe", "3d", 0.497, 0.503, 0.1891], ["Fe", "3d", 0.8364, 0.1636, 0.6898]], "relaxed_in": "r²SCAN", "starting_structure": "a calculated one from the Alexandria database"}, "ground_state": {"method": "r²SCAN", "program": "our DFT code", "energy_above_hull_meV_per_atom": 140, "magnetic_order": "ferromagnetic"}, "notes_on_the_results": {"notes": ["Within 1.5 eV of the Fermi level the density of states, per eV and atom and averaged over about 0.1 eV, is highest (1.82) at −1.35 eV. Within 1.5 eV of the Fermi level it is lowest (0.43) at +1.10 eV."]}, "run_times": {"this_property": ["Our DFT code, r²SCAN single point with density of states (12 atoms, 405 k-points, 2,304-point k-mesh for the density of states, spin-polarised): 2.7 min on 16 vCPUs (AMD EPYC)."]}}